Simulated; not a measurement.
{"formula": "Cu6NiGeS8", "space_group": "F-43m", "property": "orbital make-up of the electronic states", "method": {"name": "r²SCAN, with Löwdin's projections of the states", "program": "our DFT code", "known_error": "In our tests on 61 crystals, our DFT code and VASP agreed within 0.05 eV on a centre and 1 point on a share nine times in ten, but another choice of orbitals often changes a share by 10 to 60% of itself, and typically moves a centre by 0.1 eV, or by 0.3 for an early metal's d and 0.7 for a metal's p."}, "notes": ["Our DFT code projects the states on free atoms' orbitals, made orthogonal by Löwdin's method, and our own script averages over energy, so counts and shares are approximate.", "A shell's centre is the mean energy of the middle 80% of its filled states, over all its element's atoms, and its marks are the means around their 10% and 90% points. Its count includes its share of the bonds, so a formally empty shell has one too.", "Energies are from the Fermi level, and states are counted down to −12 eV, or −17 for Ge 4s, Ge 4p and S 3p. A shell may have gaps between its marks, so its centre is a mean and needn't be a level. Weight in a distant band can pull a mark far out, and the centre too.", "Densities of states are of both spins, and are converged to about 5%, except beside narrow peaks and in dips. Those at the Fermi level are averaged over about 0.1 eV, so beside a steep edge they take in its tail.", "The rest of the states lies in shells that aren't named, such as most elements' outer s, or in no orbital, as between the atoms. Most metals' empty p shells aren't projected on, so their neighbours' counts and shares take in part of that weight.", "The remaining notes are on the crystal's structure and ground state.", "Without a U, r²SCAN can turn an insulating sulfide or selenide with moments into a metal, as r²SCAN did GaV₄S₈ in our tests, though most such metals had no gap in HSE06 either.", "r²SCAN can give a metal moments that are too large, or that the real one lacks, and can choose the wrong order."], "caution": "The crystal's structure or ground state is in some doubt; see the notes after the results.", "values": {"filled_shells": {"Cu 3d": {"electrons_per_atom": 9.6, "centre_eV": -2.49, "lower_mark_eV": -4.3, "upper_mark_eV": -1.0}, "Ni 3d": {"electrons_per_atom": 8.5, "centre_eV": -2.49, "lower_mark_eV": -4.7, "upper_mark_eV": -0.7}, "Ge 4s": {"electrons_per_atom": 1.2, "centre_eV": -10.67, "lower_mark_eV": -15.2, "upper_mark_eV": -5.9}, "Ge 4p": {"electrons_per_atom": 2.2, "centre_eV": null, "lower_mark_eV": null, "upper_mark_eV": -2.4}, "S 3p": {"electrons_per_atom": 4.8, "centre_eV": -3.91, "lower_mark_eV": -5.8, "upper_mark_eV": -0.7}}, "states_at_the_fermi_level_per_eV_per_atom": 0.7, "mean_states_per_eV_per_atom_in_ranges_from_the_fermi_level": {"−1.5 to 0 eV": 0.89, "−0.3 to 0 eV": 0.7, "0 to 0.3 eV": 0.48, "0 to 1.5 eV": 0.25}, "shares_at_the_fermi_level_percent": {"S 3p": 50, "Cu 3d": 34, "Ni 3d": 12, "the rest": 5}, "states_at_the_fermi_level_per_eV_per_atom_of_its_element": {"Cu 3d": 0.63, "Ni 3d": 1.3, "Ge 4s": 0.008, "Ge 4p": 0.03, "S 3p": 0.7}}, "structure": {"cell": {"a": 10.378}, "sites": [["Cu", "24f", 0.2424, 0, 0], ["Ni", "4c", 0.25, 0.25, 0.25], ["Ge", "4d", 0.75, 0.75, 0.75], ["S", "16e", 0.1289, 0.1289, 0.1289], ["S", "16e", 0.6249, 0.6249, 0.6249]], "relaxed_in": "r²SCAN", "starting_structure": "a calculated one, made by putting other elements into a structure from the Materials Project or the Crystallography Open Database and relaxing it with the learned potential PET-OMat"}, "ground_state": {"method": "r²SCAN", "program": "our DFT code", "energy_above_hull_meV_per_atom": 12, "magnetic_order": "ferromagnetic", "kind_of_order_is_decided_in_this_method": false}, "notes_on_the_results": {"notes": ["Part of Ge 4p lies far down, among the s bands, which pull its lower mark down to −13.9 eV, and can pull its centre too, which comes out at −7.10 eV, so neither is given as a value.", "Within 1.5 eV of the Fermi level the density of states, per eV and atom and averaged over about 0.1 eV, is highest (1.22) at the lower end of that range. Within 1.5 eV of the Fermi level it is lowest (0.021) at +1.40 eV.", "The remaining notes are on the crystal's structure and ground state.", "The magnetic order is undecided, since the lowest states are too close to rank with confidence."]}, "run_times": {"this_property": ["Our DFT code, r²SCAN single point with density of states, 2 runs (16 atoms, 11×11×11 k-mesh for the density of states, spin-polarised): 1.8 min (9×9×9 k-mesh) and 2.2 min (6×6×6 k-mesh) on 16 vCPUs (AMD EPYC)."]}}